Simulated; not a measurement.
{"formula": "FeSiO3", "space_group": "Pbca", "property": "relaxed structure and ground state", "method": {"name": "r²SCAN+rVV10", "program": "dft", "in_general": "The crystal is relaxed with density functional theory in a plane-wave PAW code, using r²SCAN+rVV10, with spin. That is r²SCAN, a meta-GGA functional, with the nonlocal rVV10 term for dispersion forces. DFT starts from a learned potential's guess (PET-MAD or PET-OMat) where that lies near the starting structure, and from the starting structure too where the guess goes far. A few collinear magnetic orders are tried wherever a moment survives, and the relaxation keeps the starting symmetry unless such an order lowers it. All this is at 0 K, for perfectly ordered crystals, without zero-point energy, spin–orbit coupling or a Hubbard U."}, "values": {"volume_Å3_per_atom": 10.77, "density_g_per_cm3": 4.07, "formation_energy_eV_per_atom": -2.354, "cohesive_energy_eV_per_atom": 6.01, "band_gap_eV": 0.93, "least_direct_gap_eV": 0.97, "magnetic_order": "antiferromagnetic", "net_spin_moment_μB_per_formula_unit": 0.0, "largest_atomic_spin_moment_μB": 3.46}, "structure": {"cell": {"a": 5.204, "b": 18.5, "c": 8.947}, "sites": [["Fe", "8c", 0.1336, 0.1249, 0.1593], ["Fe", "8c", 0.1271, 0.1223, 0.5075], ["Si", "8c", 0.0489, 0.7244, 0.6594], ["Si", "8c", 0.2103, 0.0267, 0.8338], ["O", "8c", 0.0377, 0.6886, 0.1589], ["O", "8c", 0.0529, 0.6852, 0.4989], ["O", "8c", 0.0884, 0.5528, 0.7], ["O", "8c", 0.1807, 0.1943, 0.7326], ["O", "8c", 0.1902, 0.5651, 0.9834], ["O", "8c", 0.2117, 0.5612, 0.3317]], "relaxed_in": "r²SCAN+rVV10", "starting_structure": "a measured one from the Crystallography Open Database", "before_relaxation": {"space_group": "Pbca", "cell": {"a": 5.239, "b": 18.417, "c": 9.073}, "sites": [["Fe", "8c", 0.1259, 0.1242, 0.1539], ["Fe", "8c", 0.1338, 0.1223, 0.5145], ["Si", "8c", 0.0486, 0.7276, 0.661], ["Si", "8c", 0.211, 0.0268, 0.8346], ["O", "8c", 0.039, 0.6847, 0.166], ["O", "8c", 0.06, 0.6881, 0.5039], ["O", "8c", 0.084, 0.5523, 0.7027], ["O", "8c", 0.182, 0.1977, 0.736], ["O", "8c", 0.193, 0.567, 0.9804], ["O", "8c", 0.215, 0.5611, 0.3374]]}}, "measured": ["Measured at an unlisted temperature: a = 5.239 Å, b = 18.417 Å and c = 9.073 Å (Hugh-Jones et al., Physics and Chemistry of Minerals, 1997; COD 9006422). That crystal was made under high pressure. The relaxed volume is 1.6% smaller. In the measured cell, the relaxed fractional coordinates put every atom within 0.10 Å of its measured place."], "notes_on_the_results": {"notes": ["Relaxed FeSiO₃: space group Pbca, 80 atoms in the primitive cell, 10.77 Å³ per atom, 4.07 g/cm³", "Neighbours: Fe1 has 6 O at 2.05 to 2.20 Å [FeO₆ octahedron, angles 85 to 96°]. Fe2 has 6 O (4 at 1.96 to 2.11 and 2 at 2.43 to 2.61 Å) [1 more O at 3.12 Å]. Si1 and Si2 have 4 O at 1.60 to 1.66 Å [SiO₄ tetrahedron, angles 101 to 117°]. O1 and O6 have 1 Si at 1.61 to 1.63 Å and 3 Fe at 2.08 to 2.20 Å. O2 and O5 have 1 Si at 1.60 to 1.61 Å and 2 Fe at 1.96 to 2.13 Å. O3 and O4 have 2 Si at 1.63 to 1.66 Å (130 to 138° apart) and 1 Fe at 2.43 to 2.61 Å. The shortest Fe–Si distance is 2.87 Å, Fe–Fe 2.97 Å and Si–Si 3.00 Å.", "Formation energy: −2.354 eV per atom, from ferromagnetic bcc Fe (space group Im-3m), Si (space group Fd-3m) and O₂ molecules.", "Magnetism: antiferromagnetic, with no net moment. Spins are parallel out to 3.12 Å, and opposed in all of the Fe2–Fe2 pairs at 4.72 Å and in all of the Fe1–Fe2 pairs at 4.87 Å. The spins form alternating (010) layers, 4.7 Å apart. The moments within atomic spheres, whose radii are about 0.4 of each atom's shortest bond and so grow with it, are Fe1 ±3.46, Fe2 ±3.29, O1 ±0.10, O2 ±0.09, O5 ±0.08, O6 ±0.10 μB.", "This is the lowest state found from 82 collinear starts. On the structure relaxed from parallel spins, rougher runs with fewer k-points give the states these energies in meV per Fe, by the share of pairs that are opposed: this order (none of Fe1–Fe2 at 2.97 Å, all of Fe2–Fe2 at 4.72 Å, all of Fe1–Fe2 at 4.87 Å and none of Fe2–Fe2 at 5.06 Å), −2.9; none of Fe1–Fe2 at 2.97 Å, half of Fe2–Fe2 at 4.72 Å, half of Fe1–Fe2 at 4.87 Å and all of Fe2–Fe2 at 5.06 Å, −1.7; none of Fe1–Fe2 at 2.97 Å, none of Fe2–Fe2 at 4.72 Å, all of Fe1–Fe2 at 4.87 Å and none of Fe2–Fe2 at 5.06 Å, −1.6; parallel, 0; all of Fe1–Fe2 at 2.97 Å, none of Fe2–Fe2 at 4.72 Å, all of Fe1–Fe2 at 4.87 Å and none of Fe2–Fe2 at 5.06 Å, +42. With the full k-points, and relaxed only where that promised a gain, this state lies 2.9 meV per Fe below parallel spins. Relaxing this order promised next to no gain, so its structure is the one to which the parallel start relaxed. The list leaves out further states, from −1.5 up.", "Band gap (r²SCAN+rVV10): 0.93 eV, indirect, from Γ to a point near k = (0.31, 0, 0.5). The least direct gap is 0.97 eV, at a point near k = (0, 0.08, 0.17). Here k is in the reciprocal axes of the conventional cell."]}, "run_times": {"this_calculation": ["The learned potential PET-OMat, first guess at the structure, which DFT may not use (80 atoms): 17 s on 4 vCPUs (AMD EPYC).", "r²SCAN+rVV10 single point, 89 runs: from 20 s (80 atoms, 18 k-points, light settings) to 3.2 min (80 atoms, 48 k-points, spin-polarised) on 16 vCPUs, summing to 99 min.", "r²SCAN+rVV10 relaxation (80 atoms, 24 k-points, spin-polarised, 10 steps): 3.5 min on 16 vCPUs (Intel Xeon).", "r²SCAN+rVV10 single point with band energies, 2 runs (80 atoms, 48 k-points, spin-polarised): 4.7 min (bands at 49 k-points) and 8.4 min (bands at 33 k-points) on 16 vCPUs.", "Together these used 31 vCPU-hours."]}}